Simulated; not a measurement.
{"series": "NH3* → NH2* + H* on NiAl(110)", "what_changes": "the layer that covers the face", "about": "These values are gathered from the members' own records, and the series may have further members that aren't given here. A pair of members is compared in the methods that have both. The methods disagree on it if two put it in opposite orders, each by more than any stated margin, and it's otherwise too close to tell if one is within that margin. Signs are counted likewise. A percentage is null where the mean size is within the margin. Agreement between methods doesn't show that they're right.", "quantities": [{"quantity": "the top above the free molecule, in eV", "methods_and_checks": ["Plane-wave PAW DFT. rev-vdW-DF2 made the structures and vibrations, from starts that learned potentials proposed, and r²SCAN+rVV10, optB88-vdW and RPBE are single points on those structures. optB88-vdW is close kin to rev-vdW-DF2, so their agreement shows little. RPBE has no dispersion, so it binds large fragments too weakly, to the slab and to each other. A star marks what is adsorbed. Energies are electronic, with no zero-point energy unless they say so. PET-MAD ran with D3 dispersion. A covered cell keeps its whole layer, and no barrier to getting through that is counted. Against 15 barriers of small molecules on Ru, Rh, Ir and NiAl, derived from measurements (three are those of functionals that match molecular beams, one of them RPBE), the mean absolute error was 0.41 eV (46% of the mean size) in rev-vdW-DF2, 0.50 (55%) in r²SCAN+rVV10, 0.35 (39%) in optB88-vdW and 0.16 (18%) in RPBE. On average rev-vdW-DF2 put the 7 from the gas 0.56 eV (77%) too low, the 5 splittings on the surface 0.29 eV (31%) too low and the 3 recombinations 0.28 eV (22%) too high. In rev-vdW-DF2, 29 differences between them of over 0.2 eV (0.87 on average) were 58% off, and 86% had the right sign. So rev-vdW-DF2 missed our pass mark (0.2 eV and 25%, with differences under 50% off and 85% right in sign). RPBE met it. Trends between faces are barely tested. No measured case had a halogen, a precursor or a large ligand, or was on Mo or a silicide. That check is of clean faces. Among spectators only two values were checked, water's binding among O on Ru and CO's barrier to burning among O on Rh (with 0.44 of a layer, against the measured 0.5), and the mean absolute error was 0.18 eV (20% of the mean size) in rev-vdW-DF2, 0.33 (37%) in r²SCAN+rVV10, 0.18 (21%) in optB88-vdW and 0.27 (30%) in RPBE. These are too few for a pass."], "members": [{"member": "none", "rev-vdW-DF2": 0.26, "r²SCAN+rVV10": 0.22, "optB88-vdW": 0.25, "RPBE": 0.78}, {"member": "NH*, 6 in the cell, or 6.4 a nm²", "note": "Its own record lists doubts.", "rev-vdW-DF2": 0.36, "r²SCAN+rVV10": 0.35, "optB88-vdW": 0.33, "RPBE": 0.92}], "agreement": {"margin": 0.05, "all methods but RPBE": {"on_each_member's_sign": {"agree": 2, "disagree": 0}, "on_each_pair's_order": {"agree": 1, "disagree": 0}}, "all methods": {"on_each_member's_sign": {"agree": 2, "disagree": 0}, "on_each_pair's_order": {"agree": 1, "disagree": 0}}, "r²SCAN+rVV10 against rev-vdW-DF2": {"on_each_member's_sign": {"agree": 2, "disagree": 0}, "on_each_pair's_order": {"agree": 1, "disagree": 0}, "mean_difference": -0.025, "mean_absolute_difference_as_percent_of_the_mean_size": 8.1, "mean_absolute_difference_in_changes_between_members_as_percent_of_their_mean_size": 30.0}, "optB88-vdW against rev-vdW-DF2": {"on_each_member's_sign": {"agree": 2, "disagree": 0}, "on_each_pair's_order": {"agree": 1, "disagree": 0}, "mean_difference": -0.02, "mean_absolute_difference_as_percent_of_the_mean_size": 6.5, "mean_absolute_difference_in_changes_between_members_as_percent_of_their_mean_size": 20.0}, "RPBE against rev-vdW-DF2": {"on_each_member's_sign": {"agree": 2, "disagree": 0}, "on_each_pair's_order": {"agree": 1, "disagree": 0}, "mean_difference": 0.54, "mean_absolute_difference_as_percent_of_the_mean_size": 174.2, "mean_absolute_difference_in_changes_between_members_as_percent_of_their_mean_size": 40.0}}}]}